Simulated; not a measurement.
{"formula": "Zr3Cu4Sn4", "space_group": "Immm", "property": "Mössbauer parameters", "of": {"nucleus": "119Sn"}, "method": {"name": "r²SCAN", "program": "dft", "known_error": "In our tests its isomer shifts missed 27 measured ones by 0.12 mm/s on average, and its splittings were typically a quarter off, and too large for tin(II)."}, "notes": ["The parameters are for atoms at rest. Velocities are for the γ ray of 23.87 keV. The splitting has the sign of eQVzz, for the excited level's tabulated quadrupole moment Q of −132 mb (Stone, IAEA, INDC(NDS)-0833, 2021). A site's number counts its element's sites in the structure's order.", "The isomer shift is against CaSnO₃ or SnO₂, from the density at the nucleus by a straight line that is fitted to the measured shifts of 27 sites. How well it ranks similar crystals hasn't been tested.", "Spin–orbit coupling is left out, which can move the gradients at and beside Sn. In our tests it moved some heavy elements' by next to nothing, and Bi's in Bi₂Se₃ by over half."], "values": {"sites": {"Sn1": {"isomer_shift_mm_per_s": 1.64, "quadrupole_splitting_mm_per_s": -0.57, "Vzz_1e21_V_per_m2": 6.81, "asymmetry": 0.26, "Vzz_axis": "along b"}, "Sn2": {"isomer_shift_mm_per_s": 1.48, "quadrupole_splitting_mm_per_s": -0.89, "Vzz_1e21_V_per_m2": 10.7, "asymmetry": 0.09, "Vzz_axis": "along b"}}, "mean_isomer_shift_mm_per_s": 1.56}, "structure": {"cell": {"a": 4.273, "b": 6.81, "c": 14.061}, "sites": [["Zr", "2a", 0, 0, 0], ["Zr", "4j", 0.5, 0, 0.374], ["Cu", "8l", 0, 0.3079, 0.3268], ["Sn", "4h", 0, 0.2081, 0.5], ["Sn", "4i", 0, 0, 0.2145]], "relaxed_in": "r²SCAN", "starting_structure": "a calculated one from the Open Quantum Materials Database"}, "ground_state": {"method": "r²SCAN", "program": "dft", "energy_above_hull_meV_per_atom": 63, "magnetic_order": "none"}, "notes_on_the_results": {"notes": ["By Löwdin's projections, Sn1's valence shell holds 1.34 s and 3.21 p electrons, of which the p orbital along the axis of Vzz holds 0.97 electrons, and the two across it 1.12 each on average; Sn2's valence shell holds 1.41 s and 3.45 p electrons, of which the p orbital along the axis of Vzz holds 1.09 electrons, and the two across it 1.18 each on average. These counts move charge from anions to cations, so they compare only between sites with like neighbours, and to about 0.03 electron. In our tests an imbalance of under 0.2 electron followed the gradient poorly. In a few test crystals an s electron was worth about +3.6 mm/s of shift, and a p electron −0.4."]}, "run_times": {"this_property": ["r²SCAN single point with electric field gradients (11 atoms, 1,024 k-points): 29 s on 16 vCPUs (Intel Xeon).", "r²SCAN single point with electric field gradients (11 atoms, 432 k-points): 26 s on 4 vCPUs (Intel Xeon).", "r²SCAN single point (11 atoms, 432 k-points): 66 s on 4 vCPUs (Intel Xeon).", "Together these used 14 vCPU-minutes."]}}